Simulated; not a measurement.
{"formula": "YNi9In2", "space_group": "P4/mbm", "property": "magnetic moments under pressure", "method": {"name": "r²SCAN, from cells of slightly less and more volume with the shape and atoms relaxed, at 0 K", "program": "dft", "known_error": "In our tests of r²SCAN on three strongly magnetic metals, the net moment's fall with pressure was within 12% of the measured one in two of them, but three times too small in YFe₂, and in 29 crystals whose d ln m/d ln V was 1 or more, another meta-GGA found no magnetic order in half, and typically differed by a factor of two in the rest."}, "notes": ["The remaining notes are on the crystal's structure and ground state.", "r²SCAN can give a metal moments that are too large, or that the real one lacks, and can choose the wrong order."], "structure": {"cell": {"a": 8.143, "c": 4.846}, "sites": [["Y", "2a", 0, 0, 0], ["Ni", "2c", 0, 0.5, 0.5], ["Ni", "8j", 0.0645, 0.2065, 0.5], ["Ni", "8k", 0.1762, 0.6762, 0.2522], ["In", "4g", 0.3752, 0.8752, 0]], "relaxed_in": "r²SCAN", "starting_structure": "a calculated one from the Materials Project"}, "values": {"log_moment_slope_with_log_volume": 1.81, "hydrostatic_bulk_modulus_GPa": 156}, "ground_state": {"method": "r²SCAN", "program": "dft", "energy_above_hull_meV_per_atom": 4, "magnetic_order": "antiferromagnetic"}, "notes_on_the_results": {"notes": ["With 2% less and more volume (steps of 0.02 in ln V), and the shape and atoms relaxed, in the same magnetic order, the pressure changes by +3.27 and −2.97 GPa, which is a bulk modulus of 156 GPa. Each 1% of volume changes a by 0.31% and c by 0.39%.", "The integral of the spin density's size, which is 0.48 μB per atom, changes by −3.75% when squeezed and by +3.51% when stretched, so d ln m/d ln V is 1.81."]}, "run_times": {"this_property": ["r²SCAN relaxation in a fixed cell, 5 runs (48 atoms, 150 k-points, spin-polarised): from 3.1 min (2 steps) to 7.0 min (4 steps) on 16 vCPUs (AMD EPYC), summing to 22 min."]}}